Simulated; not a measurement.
{"formula": "ZnSe", "space_group": "F-43m", "property": "a dopant's or impurity's charge states, levels and formation energy", "of": {"defect": "Ag on Zn's site"}, "series": ["Guests on Zn's site in ZnSe (F-43m)", "Ag on Zn's site in different crystals"], "results": {"r²SCAN": {"method": {"name": "r²SCAN supercell at one k-point, searched from several starting structures in PBEsol, corrected for its size, and set against HSE06's band edges, with the energies of the states that are stable or nearly so from a larger supercell of 128 atoms", "program": "VASP 6.6.1 for the supercells and the alignment of the band edges, and our DFT code for the host's permittivities, gap in HSE06 and competing phases, with our own scripts for the search, the relaxations and the size correction", "known_error": "As it's run here, against 33 measured levels of 4d and 5d metals on a site (21 in Si or Ge), this method was 0.18 eV off on average, or 14% of the gap (35% at worst), and mostly too high, where guessing mid-gap is 26% off. Any that it didn't find in the gap (5) count as at its edge. That passed our mark. As it's run here, 23 levels of single acceptors were 0.20 eV from measured ones on average, or 48% of their mean depth, and mostly too deep. It gave no value for 1 more, which may be the harder ones. The tests of the method as it's run here weren't blind: the calculation, and our rules for which values count, were refined after results on those cases had been seen, though nothing was fitted to them. With earlier builds and no larger supercell, a blind test missed our pass mark on 15 acceptors, whose depths were 0.20 eV from measured ones on average (75% of the mean depth), and mostly too large. Localised holes have come out as much as 0.8 eV too deep, which for Zn in Ga₂O₃ was 108% of the measured depth. Formation energies were checked only for 8 interstitial 3d metals in Si, and were 0.43 eV (16%) from measured ones on average, and mostly too low.", "formation_energies": "They are VASP's, all raised by 0.01 eV, which is our DFT code's difference from it on single points at a charge of −1, each with its own elements. That is because VASP's PAW files here are lighter."}, "values": {"host_band_gap_in_HSE06_eV": 2.42, "stable_charges": [0, -1], "further_charges_may_be_stable": true, "transition_levels": [{"charges": "0/-1", "rests_on": "the carrier's orbital in the distorted cell without it, which avoids self-interaction", "above_valence_band_eV": 0.75, "below_conduction_band_eV": 1.67, "kind": "hole localised at the defect"}], "formation_energy_with_fermi_level_at_valence_band_top_eV": {"0": 0.77, "-1": 1.52}, "formation_energy_with_fermi_level_in_mid_gap_eV": 0.31, "growth_for_these_energies": {"favours_the_defect": "most", "chemical_potentials_from_elements_at_0_K_eV": {"Ag": -0.18, "Zn": -1.66}, "in_equilibrium_with": ["solid AgSe₂ (structure by analogy)", "solid Ag₂Se from the Materials Project"]}, "unpaired_electrons": {"0": 1, "-1": 0}}, "bader_charges": {"method": "Bader's partition of r²SCAN's density in our DFT code, on VASP's structures and spins, in units of e. They are usually much smaller than formal charges.", "by_the_cell's_charge": {"−1": {"guest": 0.28, "atom_that_it_replaces": 0.84, "nearest_neighbours": [{"element": "Se", "count": 4, "mean_charge": -0.81, "in_the_perfect_crystal": -0.84}]}}}, "second_code": {"method": "Our DFT code repeated the stable states in r²SCAN as single points on VASP's structures and spins, with its own PAW files and its own energies of the elements. It then searched each for a lower electronic state, with the spin free and the atoms held. The structures, the band edges, any change in a larger supercell and any hydrogen-like estimate are taken from the first calculation, so those aren't checked. For a localised carrier only the closed shell at its structure was repeated, since its energy is taken from that.", "levels_above_valence_band": {"(0/−1)": {"VASP_eV": 0.75, "dft_eV": 0.74, "difference_as_percent_of_the_gap": -0.6}}, "formation_energy_from_the_elements_in_mid_gap": {"VASP_eV": 1.79, "dft_eV": 1.8, "difference_as_percent": 0.6}, "search_by_charge": {"−1": "It found no state more than 0.05 eV lower."}}}, "HSE06": {"method": {"name": "HSE06 supercell at one k-point, with the atoms relaxed from where r²SCAN left them after a search in PBEsol, and corrected for its size, with r²SCAN's changes of energy in a larger supercell of 128 atoms", "program": "Our DFT code, after the semilocal runs in VASP 6.6.1, with our own scripts for the search, the relaxations and the size correction", "known_error": "As it's run here, against 33 measured levels of 4d and 5d metals on a site (21 in Si or Ge), this method was 0.12 eV off on average, or 10% of the gap (32% at worst), and mostly too high, where guessing mid-gap is 26% off. Any that it didn't find in the gap (6) count as at its edge. That passed our mark. As it's run here, 22 levels of single acceptors were 0.12 eV from measured ones on average, or 29% of their mean depth. It gave no value for 2 more, which may be the harder ones. The tests of the method as it's run here weren't blind: the calculation, and our rules for which values count, were refined after results on those cases had been seen, though nothing was fitted to them. It usually binds a localised hole less deeply than the study in r²SCAN does."}, "values": {"host_band_gap_eV": 2.42, "stable_charges": [0, -1], "further_charges_may_be_stable": true, "transition_levels": [{"charges": "0/-1", "above_valence_band_eV": 0.48, "below_conduction_band_eV": 1.94}], "capture_of_a_carrier": {"charge_before": 0, "captures": "electron", "zero_phonon_line_eV": 1.94, "relaxation_energy_eV": 0.21, "mean_phonon_energy_meV": 24, "huang_rhys_factor": 8.6, "classical_barrier_to_nonradiative_capture_eV": 3.65, "emission_peak_if_radiative_eV": 1.73, "emission_width_at_300_K_eV": 0.25}}}, "DD-RSH-CAM": {"method": {"name": "DD-RSH-CAM supercell at one k-point, with the atoms relaxed from where r²SCAN left them after a search in PBEsol, and corrected for its size, with r²SCAN's changes of energy in a larger supercell of 128 atoms", "program": "Our DFT code, after the semilocal runs in VASP 6.6.1, with our own scripts for the search, the relaxations and the size correction", "known_error": "As it's run here, against 31 measured levels of 4d and 5d metals on a site (21 in Si or Ge), this method was 0.17 eV off on average, or 13% of the gap (32% at worst), and mostly too high, where guessing mid-gap is 25% off. Any that it didn't find in the gap (6) count as at its edge. That passed our mark. It gave no value for 2 more. As it's run here, 20 levels of single acceptors were 0.53 eV from measured ones on average, or 122% of their mean depth, and mostly too deep. We count that as a miss. It gave no value for 4 more, which may be the harder ones. The tests of the method as it's run here weren't blind: the calculation, and our rules for which values count, were refined after results on those cases had been seen, though nothing was fitted to them. Localised holes have come out over 1 eV too deep, which for Li in MgO is over 150% of the measured depth."}, "values": {"host_band_gap_eV": 3.08, "stable_charges": [0, -1], "further_charges_may_be_stable": true, "transition_levels": [{"charges": "0/-1", "above_valence_band_eV": 0.69, "below_conduction_band_eV": 2.39}], "capture_of_a_carrier": {"charge_before": 0, "captures": "electron", "zero_phonon_line_eV": 2.39, "relaxation_energy_eV": 0.22, "mean_phonon_energy_meV": 25, "huang_rhys_factor": 8.9, "classical_barrier_to_nonradiative_capture_eV": 5.29, "emission_peak_if_radiative_eV": 2.17, "emission_width_at_300_K_eV": 0.26}}}}, "agreement": "The functionals r²SCAN, HSE06 and DD-RSH-CAM agree that this defect can turn negative (an acceptor level), and that it is stable at a charge of 0 and −1. A level counts here however deep it is, and needn't dope the crystal. Further charges may be stable in each. The one level that can be compared is (0/−1): r²SCAN, HSE06 and DD-RSH-CAM put it 31%, 20% and 22% of the way up their gaps, and differ by 11% of the gap. These results aren't independent: the hybrids start from r²SCAN's structures and spins, or from each other's, and try no other charge, and r²SCAN takes HSE06's band edges.", "formation_energy_from_the_elements_in_mid_gap": {"about": "The guest comes from its element at 0 K, and any atom that it replaces returns to its own, so no compound limits their chemical potentials. The Fermi level is in the middle of HSE06's gap, and each method has its own lowest charge there. The elements have r²SCAN's structures and magnetic orders in each method, but for weak moments and moves worth under 0.05 eV, and any change that r²SCAN found in a larger supercell is added in each. Unless it's noted otherwise, the r²SCAN and rev-vdW-DF2 values are VASP's, shifted by our DFT code's difference from it on single points in r²SCAN. The HSE06 value comes from the same code and supercells as its levels, with no dispersion forces. The rev-vdW-DF2 value comes from single points in VASP on r²SCAN's structures and spins, at each charge within 0.5 eV of the lowest in r²SCAN. HSE06's and rev-vdW-DF2's formation energies haven't been checked against measurements.", "r²SCAN": {"program": "VASP, shifted towards our DFT code", "charge": -1, "energy_eV": 1.8}, "HSE06": {"program": "our DFT code", "charge": -1, "energy_eV": 1.81, "by_charge_with_fermi_level_at_valence_band_top_eV": {"0": 2.54, "−1": 3.02}}, "rev-vdW-DF2": {"program": "VASP, shifted towards our DFT code", "charge": -1, "energy_eV": 1.76}, "agreement": {"on_the_sign": "they agree", "spread_eV": 0.05, "spread_as_percent_of_the_mean_size": 3}}, "explaining_quantities": {"about": "These are for the first supercell, and the charges that came out stable, except those whose energy is only an estimate. Each functional relaxes from the last one's structure, and stops once it's predicted to gain under 8 meV more (16 in r²SCAN, after its first step), so distances may be a few hundredths of an Å off its own minimum, or still the last one's. One k-point can split bonds that should be equal, by as much as 6% for a soft centre in a narrow gap, and so a splitting of that size doesn't show a real distortion. A guest's move off its site may be false too. Orbitals are Kohn–Sham ones at the supercell's one k-point, which misses the band edges, and count from that functional's own valence-band top with no correction for the cell's charge, so they aren't transition levels. The nearest atoms needn't all be bonded.", "host_band_edges_on_r²SCAN's_structure_with_the_mean_potentials_aligned": {"r²SCAN": {"valence_band_top_eV": 0.0, "conduction_band_bottom_eV": 1.86}, "HSE06": {"valence_band_top_eV": -0.34, "conduction_band_bottom_eV": 2.08}}, "host_static_permittivity_in_r²SCAN_principal_values": [9.5, 9.5, 9.5], "r²SCAN": {"moments_and_shares": "within VASP's atomic spheres", "nearest_atoms_of_the_replaced_atom_Å": {"Se": [2.45, 2.45, 2.46, 2.46]}, "by_charge": {"0": {"nearest_atoms_Å": {"Se": [2.57, 2.57, 2.57, 2.57]}, "guest_off_its_site_Å": 0.01, "largest_move_of_a_host_atom_Å": 0.13, "percent_of_the_trapped_carrier_on_the_guest": 28}, "-1": {"nearest_atoms_Å": {"Se": [2.56, 2.57, 2.61, 2.61]}, "guest_off_its_site_Å": 0.06, "largest_move_of_a_host_atom_Å": 0.15, "the_cell's_moment_μB": 0, "highest_filled_orbital": {"eV": 0.4, "percent_on_the_guest": 24}, "lowest_empty_orbital": {"eV": 2.98, "percent_on_the_guest": 0}}}}, "HSE06": {"moments_and_shares": "Hirshfeld's and Voronoi's, in our DFT code", "nearest_atoms_of_the_replaced_atom_Å": {"Se": [2.45, 2.45, 2.46, 2.46]}, "by_charge": {"0": {"no_atom_moved_in_this_functional": true, "nearest_atoms_Å": {"Se": [2.57, 2.57, 2.57, 2.57]}, "guest_off_its_site_Å": 0.01, "largest_move_of_a_host_atom_Å": 0.13, "the_cell's_moment_μB": 1, "moment_on_the_guest_μB": 0.16, "highest_filled_orbital": {"eV": -0.02, "percent_on_the_guest": 4}, "lowest_empty_orbital": {"eV": 0.59, "percent_on_the_guest": 17}}, "-1": {"nearest_atoms_Å": {"Se": [2.54, 2.54, 2.58, 2.58]}, "guest_off_its_site_Å": 0.07, "largest_move_of_a_host_atom_Å": 0.13, "the_cell's_moment_μB": 0, "highest_filled_orbital": {"eV": 0.3, "percent_on_the_guest": 15}, "lowest_empty_orbital": {"eV": 3.59, "percent_on_the_guest": 1}}}}, "DD-RSH-CAM": {"moments_and_shares": "Hirshfeld's and Voronoi's, in our DFT code", "nearest_atoms_of_the_replaced_atom_Å": {"Se": [2.45, 2.45, 2.46, 2.46]}, "by_charge": {"0": {"nearest_atoms_Å": {"Se": [2.54, 2.54, 2.57, 2.57]}, "guest_off_its_site_Å": 0.02, "largest_move_of_a_host_atom_Å": 0.11, "the_cell's_moment_μB": 1, "moment_on_the_guest_μB": 0.15, "highest_filled_orbital": {"eV": 0.0, "percent_on_the_guest": 13}, "lowest_empty_orbital": {"eV": 1.0, "percent_on_the_guest": 15}}, "-1": {"nearest_atoms_Å": {"Se": [2.54, 2.54, 2.57, 2.57]}, "guest_off_its_site_Å": 0.06, "largest_move_of_a_host_atom_Å": 0.13, "the_cell's_moment_μB": 0, "highest_filled_orbital": {"eV": 0.31, "percent_on_the_guest": 13}, "lowest_empty_orbital": {"eV": 4.25, "percent_on_the_guest": 1}}}}}, "structure": {"host": {"relaxed_in": "r²SCAN", "relaxed_by": "our DFT code", "cell": {"a": 5.667}, "sites": [["Zn", "4a", 0, 0, 0], ["Se", "4c", 0.25, 0.25, 0.25]], "starting_structure": "a measured one from the Crystallography Open Database"}, "defect_in_r²SCAN": {"supercell_vectors_Å": [[-8.5, 0.0, 8.5], [0.0, 8.5, 8.5], [-8.5, 8.5, 0.0]], "the_16_nearest_atoms_from_the_guest_by_charge_Å": {"0": [["Se", 1.45, -1.53, -1.46], ["Se", 1.48, 1.48, 1.49], ["Se", -1.49, 1.47, -1.49], ["Se", -1.46, -1.53, 1.46], ["Zn", 2.81, 0.02, -2.82], ["Zn", -2.82, 0.02, 2.82], ["Zn", 2.83, 0.02, 2.84], ["Zn", 2.83, 2.85, 0.02], ["Zn", -2.84, 2.85, -0.02], ["Zn", -2.84, 0.02, -2.84], ["Zn", -0.02, 2.85, -2.83], ["Zn", 0.01, 2.85, 2.83], ["Zn", 2.84, -2.86, 0.02], ["Zn", -2.85, -2.86, -0.02], ["Zn", 0.02, -2.87, 2.85], ["Zn", -0.03, -2.86, -2.86]], "-1": [["Se", -1.5, 1.43, -1.5], ["Se", 1.51, 1.43, 1.51], ["Se", 1.49, -1.55, -1.48], ["Se", -1.47, -1.55, 1.49], ["Zn", -2.83, 2.77, -0.02], ["Zn", -0.02, 2.77, -2.83], ["Zn", 0.03, 2.77, 2.84], ["Zn", 2.84, 2.77, 0.03], ["Zn", -2.83, -0.09, 2.84], ["Zn", 2.84, -0.09, -2.83], ["Zn", -2.83, -0.05, -2.83], ["Zn", 2.84, -0.05, 2.84], ["Zn", -2.82, -2.9, 0.03], ["Zn", 0.03, -2.89, -2.83], ["Zn", 2.84, -2.89, -0.02], ["Zn", -0.02, -2.9, 2.83]]}}}, "notes": {"on all the methods": ["Charges from +1 to −3 were calculated, in a supercell of 54 atoms whose images lie 12.0 Å apart. There, at one mean-value k-point, away from Γ, VASP relaxed 24 defect structures with PBEsol, and then, with r²SCAN, the best at each charge that the defect held. A relaxation stops, often at its first step in the second functional, once it is predicted to gain under 4 meV more in the first or 8 meV in the second (16 after its first step), and that gain is counted. One that runs out of steps may have up to 50 meV left. The size correction (after Kumagai and Oba) uses a static permittivity of 9.5. Of the structures in PBEsol, 8 began from random distortions, at charges of 0 and −1. Where PBEsol left other forms near the best there, the lowest few were relaxed in r²SCAN too. That stage found no clearly lower state that is counted.", "Only the nearest neighbours are listed, so longer bonds may be left out.", "Every value leaves out spin–orbit coupling, which in r²SCAN narrows the host's gap by 0.12 eV (7%).", "The host was relaxed with its symmetry kept. On a coarser k-mesh that both codes took, VASP's gap with the supercell's PAW files differs from our DFT code's in HSE06 by −0.020 eV (−0.8%), and in DD-RSH-CAM by −0.033 eV (−1.1%).", "DD-RSH-CAM's share of exact exchange comes from the electronic permittivity in r²SCAN, and wasn't made self-consistent. Fitted to the screening in the random-phase approximation on r²SCAN's bands, its inverse range is 1.23 Å⁻¹.", "The search can still miss a lower structure. In 91 settled defects of a random sample, twelve further random starting structures at each charge that they held lowered the least energy at some Fermi level by over 0.1 eV in 11, in r²SCAN's first supercell. The median of those falls was 0.4 eV (17% of the gap), and the largest 1.9 eV. Counting unstable charges too, 27 of 424 states fell by over 0.1 eV. This record's values include no such further random structures.", "To scale any error here, 0.1 eV is 4.1% of this crystal's gap in HSE06. The tests and other runs of ours that the methods' notes cite mostly used earlier builds of the programs."], "on r²SCAN": ["Aligned by the mean electrostatic potential, HSE06's valence-band top lies 0.34 eV below r²SCAN's, and its conduction-band bottom 0.22 eV above r²SCAN's, whose gap is 1.86 eV with the supercell's settings. Unless it is said below, a deep level stays put while those edges move, so its depth changes by that edge's shift.", "With r²SCAN, VASP also relaxed the states that are stable or nearly so in a larger supercell, of 128 atoms whose images lie 16.0 Å apart, and corrected them likewise. That changed their energies by +0.06 eV at 0, +0.06 eV at 0 with the hole trapped and −0.05 eV at −1. The results include those changes, while the structures are the first cell's. Any other charge takes the change of the nearest one that was repeated without a trapped carrier. Counting from the valence-band top, the first cell alone gave (0/−1) at 0.86 eV. A still larger cell might move (0/−1) by up to as much again, either way.", "At the level (0/−1) the hole is localised on and around one Ag (one with 4 Se neighbours). Its energy is taken from the orbital that it empties, in the distorted cell with that orbital filled, since r²SCAN would spread it out, and moves with the valence-band top from r²SCAN to HSE06. It isn't known whether the defect can turn positive, since no starting structure put a second hole into the first one's distortion.", "At a charge of −1, it has 4 Se at 2.56 to 2.61 Å, where Zn had 4 Se at 2.45 Å. At a charge of 0 the defect has the localised hole. 28% of its orbital is on one Ag, with 44% in all on three Se, up to 6.2 Å away. The Ag's 4 bonds to Se, of 2.56 to 2.61 Å, change by between −0.04 and +0.01 Å.", "The following capture's numbers are only for information, and aren't settled, since the carrier is loosely trapped, and in an earlier test in GaN such a one's emission came out 0.8 eV too low, or 23% of its gap. At a charge of 0 the defect can capture an electron from the conduction-band bottom, which frees 1.67 eV. The atoms then move, by 1.7 amu^½ Å in mass-weighted distance, and give 0.20 eV to phonons, so the emission peaks at 1.47 eV. That relaxation includes its change of +0.03 eV from the first supercell to the larger one in r²SCAN, since that cell changed the two charges' energies unequally. Of the first supercell's 0.17 eV, 0.08 eV is the correction for the cell's size, mostly for the ions' polarisation beyond it. The motion and its forces are only those within the cell. By the forces that set off that motion, the phonons' mean energy is 23 meV, and so the Huang–Rhys factor is 8.5. That makes the band 0.16 eV wide at half its height in the cold, and 0.25 eV at 300 K. The two states' parabolas cross 2.7 eV up, which is the classical barrier to capture without light. Any error in HSE06's gap passes into these energies.", "Where Ag has a partly filled d or f shell, its levels are less sure, since r²SCAN misplaces such a shell.", "With the Fermi level less than 0.90 eV below the conduction-band bottom its energy is below zero, so it would form until it had pushed the Fermi level back.", "In GaN, two holes that spread as far over their neighbours as this one still came out about 0.2 eV too deep, or 6% of its gap, in the larger supercell. HSE06 often makes so wide a gap too narrow, by a few tenths of an eV or, in the widest, by over 2 eV, so levels may lie further from one edge or both than is given, and one just inside the true gap may be missed. The edges' error also passes into the formation energies of charged states, and of those with a shallow or localised carrier.", "The chemical potentials rest on energies at 0 K in r²SCAN, by our DFT code, of the elements, the host and any competing phases, each relaxed within its symmetry and searched for lower magnetic states in small cells. Those phases were picked from lists of known and predicted crystals by earlier calculations and learned potentials' estimates, so one may have been missed. Unmeasured cells that seem to be only the host with a little of the guest weren't counted.", "The potentials depend on a compound of which our lists have no measured structure. If it isn't really so stable, the defect would usually cost less."], "on HSE06": ["Our DFT code then relaxed the perfect cell and four of the defect's structures in HSE06, on the same lattice. The perfect cell's atoms hardly moved. The valence-band top is the perfect cell's highest level, moved by HSE06's step from its k-point to the true top, and the gap of 2.4 eV is HSE06's by our DFT code.", "At each structure's end our DFT code searched for a lower electronic state, with the net spin free. The atoms were held in that search, so it can miss a state that is lower only once they have moved. For the states that count it found none more than 0.03 eV lower.", "With r²SCAN, VASP also relaxed the states that are stable or nearly so in a larger supercell, of 128 atoms whose images lie 16.0 Å apart, and corrected them likewise. That changed their energies by +0.06 eV at 0 and −0.05 eV at −1. HSE06 wasn't run in that cell, and its energies at those charges are given the same changes. A still larger cell might move a level by up to as much again, either way. Any other charge takes the change of the nearest one that was repeated without a trapped carrier. Where its own hole is spread and not trapped, that state takes the change of the one without it.", "As the Fermi level rises through the gap, the defect's charge goes from 0 to −1. (0/−1) lies 0.48 eV above the valence-band top and 1.94 eV below the conduction-band bottom. No positive state was found to be stable in the gap (but no starting structure put a second hole into the first one's distortion).", "Counting from the valence-band top, the study from r²SCAN's energies, in the same gap, has (0/−1) at 0.75 eV. That study's energy at a charge of 0 isn't plain r²SCAN's, whose self-interaction tends to spread a carrier. The trapped hole's energy is taken from its orbital, as calculated in the same structure without that carrier.", "At a charge of −1, it has 4 Se at 2.54 to 2.58 Å, where Zn had 4 Se at 2.45 Å. At a charge of 0, with one unpaired electron and 59% of the atoms' spin on two Se and one Ag, it has 4 Se at 2.57 Å, where Zn had 4 Se at 2.45 Å.", "The defect's own relaxation in HSE06 gained 0.00 eV at 0 and 0.00 eV at −1. With self-interaction taken out, the study in r²SCAN traps a hole 0.75 eV from the valence-band top, at a charge of 0. Methods can differ by half an eV or more on such a carrier, even on one structure.", "At a charge of 0 the defect can capture an electron from the conduction-band bottom, which frees 1.94 eV. The atoms then move, by 1.8 amu^½ Å in mass-weighted distance, and give 0.21 eV to phonons, so the emission peaks at 1.73 eV. That relaxation includes its change of +0.03 eV from the first supercell to the larger one in r²SCAN, since that cell changed the two charges' energies unequally. Of the first supercell's 0.18 eV, 0.09 eV is the correction for the cell's size, mostly for the ions' polarisation beyond it. The motion and its forces are only those within the cell. By the forces that set off that motion, the phonons' mean energy is 24 meV, and so the Huang–Rhys factor is 8.6. That makes the band 0.17 eV wide at half its height in the cold, and 0.25 eV at 300 K. The two states' parabolas cross 3.7 eV up, which is the classical barrier to capture without light. Any error in HSE06's gap passes into these energies. Stiff modes rule the phonons' mean energy, so the Huang–Rhys factor is a lower bound. This isn't the light of a transition within Ag's own d or f shells, which wasn't calculated. This hybrid's light, as it's calculated here, wasn't checked against measurement.", "Where Ag has a partly filled d or f shell, its levels are less sure, since its starting structures and spins come from semilocal functionals, and a hybrid too can misplace such a shell.", "These further numbers aren't settled. A state at a charge of +1 isn't counted, since a carrier is held only weakly or loosely, and a distortion that wasn't calculated might trap it. If it is counted, then by HSE06's own states, at +1, 0 and −1, the uncounted state at a charge of +1 misses being stable by 0.02 eV. The energy of so spread a hole depends on the cell. At its one k-point, the perfect crystal's highest filled level lies 0.11 eV below the valence-band top, and the hole gains up to 0.11 eV by exchange with itself.", "HSE06 often makes so wide a gap too narrow, by a few tenths of an eV or, in the widest, by over 2 eV, so levels may lie further from one edge or both than is given, and one just inside the true gap may be missed."], "on DD-RSH-CAM": ["Our DFT code then relaxed the perfect cell and four of the defect's structures in DD-RSH-CAM, on the same lattice. The perfect cell's atoms hardly moved. The valence-band top is the perfect cell's highest level, moved by DD-RSH-CAM's step from its k-point to the true top, and the gap of 3.1 eV is DD-RSH-CAM's by our DFT code. DD-RSH-CAM's share of exact exchange falls from 100% at short range to 16% at long range, which is the inverse of the crystal's electronic permittivity, and is half way between at 0.4 Å.", "At each structure's end our DFT code searched for a lower electronic state, with the net spin free. The atoms were held in that search, so it can miss a state that is lower only once they have moved. For the states that count it found none more than 0.03 eV lower.", "With r²SCAN, VASP also relaxed the states that are stable or nearly so in a larger supercell, of 128 atoms whose images lie 16.0 Å apart, and corrected them likewise. That changed their energies by +0.06 eV at 0 and −0.05 eV at −1. DD-RSH-CAM wasn't run in that cell, and its energies at those charges are given the same changes. A still larger cell might move a level by up to as much again, either way. Any other charge takes the change of the nearest one that was repeated without a trapped carrier. Where its own hole is spread and not trapped, that state takes the change of the one without it.", "As the Fermi level rises through the gap, the defect's charge goes from 0 to −1. (0/−1) lies 0.69 eV above the valence-band top and 2.39 eV below the conduction-band bottom. No positive state was found to be stable in the gap (but no starting structure put a second hole into the first one's distortion).", "Counting from the valence-band top, the study from r²SCAN's energies, in HSE06's gap of 2.4 eV, has (0/−1) at 0.75 eV. That puts (0/−1) 1.67 eV below HSE06's conduction-band bottom. That study's energy at a charge of 0 isn't plain r²SCAN's, whose self-interaction tends to spread a carrier. The trapped hole's energy is taken from its orbital, as calculated in the same structure without that carrier.", "At a charge of −1, it has 4 Se at 2.54 to 2.57 Å, where Zn had 4 Se at 2.45 Å. At a charge of 0, with one unpaired electron and 63% of the atoms' spin on two Se and one Ag, it has 4 Se at 2.54 to 2.57 Å, where Zn had 4 Se at 2.45 Å.", "The defect's own relaxation in DD-RSH-CAM gained 0.02 eV at 0 and 0.01 eV at −1. With self-interaction taken out, the study in r²SCAN traps a hole 0.75 eV from the valence-band top, at a charge of 0. Methods can differ by half an eV or more on such a carrier, even on one structure.", "At a charge of 0 the defect can capture an electron from the conduction-band bottom, which frees 2.39 eV. The atoms then move, by 1.8 amu^½ Å in mass-weighted distance, and give 0.22 eV to phonons, so the emission peaks at 2.17 eV. That relaxation includes its change of +0.03 eV from the first supercell to the larger one in r²SCAN, since that cell changed the two charges' energies unequally. Of the first supercell's 0.19 eV, 0.08 eV is the correction for the cell's size, mostly for the ions' polarisation beyond it. The motion and its forces are only those within the cell. By the forces that set off that motion, the phonons' mean energy is 25 meV, and so the Huang–Rhys factor is 8.9. That makes the band 0.18 eV wide at half its height in the cold, and 0.26 eV at 300 K. The two states' parabolas cross 5.3 eV up, which is the classical barrier to capture without light. Any error in DD-RSH-CAM's gap passes into these energies. Stiff modes rule the phonons' mean energy, so the Huang–Rhys factor is a lower bound. This isn't the light of a transition within Ag's own d or f shells, which wasn't calculated. This hybrid's light, as it's calculated here, wasn't checked against measurement.", "Where Ag has a partly filled d or f shell, its levels are less sure, since its starting structures and spins come from semilocal functionals, and a hybrid too can misplace such a shell.", "These further numbers aren't settled. A state at a charge of +1 isn't counted, since a carrier is held only weakly or loosely, and a distortion that wasn't calculated might trap it. If it is counted, then by DD-RSH-CAM's own states, at +1, 0 and −1, (+1/0) lies 0.20 eV above the valence-band top."]}, "run_times": ["HSE06 single point, with a search for lower states, in our DFT code, 2 runs (54 atoms): 12 to 17 s each on one H100.", "HSE06 relaxation, with a search for lower states, in our DFT code, 3 runs (54 atoms): 15 to 41 s each on one H200.", "HSE06 band edges of the host in our DFT code (2 atoms): 7 s on 16 vCPUs (AMD EPYC).", "HSE06 relaxation, with a search for lower states, in our DFT code, 2 runs (54 atoms): 15 to 26 s each on one H100.", "DD-RSH-CAM single point, with a search for lower states, in our DFT code, 2 runs (54 atoms): 19 to 27 s each on one H200.", "DD-RSH-CAM relaxation, with a search for lower states, in our DFT code, 2 runs (54 atoms): 15 to 47 s each on one H200.", "DD-RSH-CAM band edges of the host in our DFT code (2 atoms): 10 s on 16 vCPUs (AMD EPYC).", "DD-RSH-CAM relaxation, with a search for lower states, in our DFT code, 3 runs (54 atoms): 23 to 41 s each on one H100.", "HSE06 single point of a reference in our DFT code, 2 runs (1 to 2 atoms): 9 to 24 s each on 8 vCPUs (AMD EPYC).", "r²SCAN single point, with a search for lower states, in our DFT code, 3 runs (54 atoms): 35 to 49 s each on 8 vCPUs (AMD EPYC).", "r²SCAN single point of a reference in our DFT code, 2 runs (1 to 2 atoms): 4 s each on 8 vCPUs (AMD EPYC)."]}